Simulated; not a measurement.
{"formula": "ZrSiO4", "space_group": "I4_1/amd", "property": "relaxed structure and ground state", "method": {"name": "revPBE", "program": "dft", "in_general": "The crystal is relaxed with density functional theory in a plane-wave PAW code, using revPBE, a GGA functional, with spin. DFT starts from a learned potential's guess (PET-MAD or PET-OMat) where that lies near the starting structure, and from the starting structure too where the guess goes far. A few collinear magnetic orders are tried wherever a moment survives, and the relaxation keeps the starting symmetry unless such an order lowers it. All this is at 0 K, for perfectly ordered crystals, without zero-point energy, spin–orbit coupling, a Hubbard U or long-range dispersion forces."}, "structure": {"origin_choice": 2, "cell": {"a": 6.718, "c": 6.045}, "sites": [["Zr", "4a", 0, 0.75, 0.125], ["Si", "4b", 0, 0.25, 0.375], ["O", "16h", 0, 0.0666, 0.1946]], "relaxed_in": "revPBE", "starting_structure": "a measured one from the Crystallography Open Database", "before_relaxation": {"space_group": "I4_1/amd", "origin_choice": 2, "cell": {"a": 6.614, "c": 5.985}, "sites": [["Zr", "4a", 0, 0.75, 0.125], ["Si", "4b", 0, 0.25, 0.375], ["O", "16h", 0, 0.0658, 0.1954]]}}, "values": {"volume_Å3_per_atom": 11.37, "density_g_per_cm3": 4.46, "formation_energy_eV_per_atom": -2.941, "band_gap_eV": 4.53, "least_direct_gap_eV": 4.72, "magnetic_order": "none"}, "measured": ["Measured at an unlisted temperature: a = 6.604 Å and c = 5.978 Å (Kolesov et al., European Journal of Mineralogy, 2001; COD 9005518). The relaxed volume is 4.6% larger. In the measured cell, the relaxed fractional coordinates put every atom within 0.01 Å of its measured place.", "The calculation began from the structure of COD 9002555 (Finch et al., American Mineralogist 86, 681, 2001)."], "notes_on_the_results": {"notes": ["Relaxed ZrSiO₄: space group I4_1/amd, 12 atoms in the primitive cell, 11.37 Å³ per atom, 4.46 g/cm³", "Neighbours: Zr has 8 O (4 at 2.17 and 4 at 2.29 Å). Si has 4 O at 1.65 Å [SiO₄ tetrahedron, angles 97 to 116°]. O has 1 Si at 1.65 Å and 2 Zr at 2.17 and 2.29 Å. The shortest Zr–Si distance is 3.02 Å, Zr–Zr 3.68 Å and Si–Si 3.68 Å.", "Formation energy: −2.941 eV per atom, from hcp Zr (space group P6_3/mmc), Si (space group Fd-3m) and O₂ molecules.", "Magnetism: no moments survive from a start with parallel spins.", "Band gap (revPBE): 4.53 eV, indirect, from a point near k = (0, 0, 0.15) to a point near k = (0.44, 0.39, 0.47). The least direct gap is 4.72 eV, at Γ. Here k is in the reciprocal axes of the conventional cell."]}, "run_times": {"this_calculation": ["revPBE single point, 2 runs (12 atoms): 4 s (4×4×4 k-mesh, spin-polarised) and 4 s (256 k-points) on 4 vCPUs (Intel Xeon).", "revPBE relaxation (12 atoms, 4×4×4 k-mesh, 8 steps): 11 s on 4 vCPUs (Intel Xeon).", "revPBE single point with band energies, 3 runs (12 atoms, 4×4×4 k-mesh): from 2 s (bands at 15 k-points) to 4 s (bands at 51 k-points) on 4 vCPUs (Intel Xeon), summing to 9 s.", "Together these used 1.9 vCPU-minutes."]}}